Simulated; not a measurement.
{"stack_from_the_bottom_up": "Ir(111) | about 10 Å of melt-quenched Ti3SiN4 | Ir(111)", "subject": "The electrical resistance and the adhesion of a thin melt-quenched film between two conductors, as at the floor of a via in a chip's wiring.", "series": ["Conductors on both sides of about 10 Å of melt-quenched Ti3SiN4 (what changes is the conductor)", "Liners between two crystals of Ir(111) (what changes is the liner, which is one sheet, a film of about 1 nm, or a few such films)"], "method": {"structure": "Plane-wave PAW r²SCAN in our DFT code, at 0 K, with a smooth cutoff centred on 570 eV and no spin–orbit coupling. The slab has 184 atoms and 77 Å², with vacuum beyond it and a dipole correction. Its crystals share one plane lattice, at which each bulk was relaxed along the normal. Each lead's outer planes keep that bulk's spacing, and the upper ones move as one block. The rest was relaxed with 12 k-points in the plane and 0.2 eV of Gaussian smearing, without spin.", "search": "The film's atoms were placed at random and heated to 4750 K between frozen leads, at a chosen density, on the learned potential PET-MAD-XS. It was cooled at once or within up to 7 ps (with every mass set to 40 u), and then briefly warmed to 700 K with the leads and its thickness free. Of 45 such quenches, PET-MAD picked the lowest that kept both leads whole and were nowhere much ordered, or else the least ordered. r²SCAN relaxed 3, which can order one further, and its lowest is given. So they're small samples of a very fast quench, chosen against order, and neither the film's lowest form nor a deposited film.", "resistance": "Landauer transmission at zero bias between two semi-infinite perfect crystals, from plane-wave PAW DFT in our DFT code, in r²SCAN, PBEsol, LAK (the meta-GGA of Lebeda, Aschebrock and Kümmel) and PBEsol+SOC (with spin–orbit coupling), all on one structure. The junction's potential comes from a slab of 304 atoms, with about 15 Å or more of each crystal, k-points that span 38 Å or more, a Gaussian smearing of 0.1 eV and no search for lower electronic states. Each crystal's potential comes from a bulk run of its own. The plane waves fade out smoothly around 570 eV in r²SCAN, 480 eV in PBEsol, 570 eV in LAK and 480 eV in PBEsol+SOC. The conductance per area, G, is averaged over the electrons' energies at 300 K, with the atoms at rest, and is summed over 74 inequivalent k-points in r²SCAN, on a fixed mesh of 12×12. With G₁ and G₂ the perfect crystals' ballistic conductances, the specific resistance is 1/G − (1/G₁ + 1/G₂)/2, a formula that takes the arriving electrons' directions to be randomised. 1 fΩ m² is 10⁻¹⁵ Ω m².", "adhesion": "The stack is parted at the weakest rigid cut that was found, which may run through the film, along one of its faces or just inside a lead. The rigid work of separation leaves each half's atoms as they were. The potentials ranked 71 partings, and r²SCAN their best 3. The relaxed work is the same cut's, and is lowered by any energy that the quenched film frees by rearranging, so that cut or another may relax to much less. The whole film is also parted rigidly from each lead, which strips off any of its light atoms that have bonded to that lead, and can leave one with no neighbour. Each half keeps the stack's plane lattice, and for the relaxed work was shaken and relaxed by r²SCAN, with no search for reconstructions. The energies are single points with 24 k-points and 0.15 eV of smearing, extrapolated to none, each with a search for lower electronic states, which tries other magnetic orders in r²SCAN only. PBEsol and RPBE use r²SCAN's structures, scaled evenly to their own mean volume of the two leads."}, "checks_and_errors": {"resistance": "This method missed its lab check. On sharp joins of 27 pairs of elemental metals, the main method differed from the resistances measured in cold, mostly sputtered multilayers by a factor of 1.8 on average, with 16 too high, and several off by over threefold. A magnet counted by a quarter of the sum of its two spins' resistances. Without the 4 pairs that mix most in those samples the mean factor was 1.6. Where two pairs' measurements differ by over 75%, it ordered them rightly 83% of the time. Through a layer of h-BN it was many orders of magnitude under the one measurement, whose transferred sheet may not have been in clean contact. We found no usable measurement for a conducting liner, a residue or a compound's join. As a second code, SIESTA with TBtrans repeated 88 of our smaller junctions in PBEsol, on the same structures and by the same formula. Of those, 53 had a liner or residue, and 81 were drawn at random. It gave no result on 2 more. It hadn't finished 2 more. Our DFT code's whole resistance differed from SIESTA's by a median 1.9%, and by at most 17%.", "adhesion": "Works of adhesion missed our lab check, on 12 similar pairs, nearly all with Cu. Clean cells at 0 K differed from the measurements, most of which were made hot, by 99% of their size on average (10 too high).", "our_tests_of_these_stacks": "In 12 stacks without a quenched film, longer leads with refined k-points moved the resistance by under 4%, but by 9% through graphene, and in eight denser k-points moved the work by under 1%. The other samples show how much the arrangement matters. No wider repeat or slower quench was tried.", "limits": "Each sample is one small periodic patch, whose atoms are at rest. Semilocal functionals can make an oxide or a nitride conduct too well."}, "layers_in_r²SCAN": {"lower Ir": {"crystal": "fcc", "surface_cells": 12, "principal_strains_in_the_plane_percent": [0.0, 0.0], "strain_along_the_normal_percent": 0.0}, "Ti3SiN4": {"atoms": {"Ti": 24, "Si": 8, "N": 32}, "atoms_per_nm2": 83.3, "range_of_their_heights_A": 8.51}, "upper Ir": {"crystal": "fcc", "surface_cells": 12, "principal_strains_in_the_plane_percent": [0.0, 0.0], "strain_along_the_normal_percent": 0.0, "least_angle_between_its_closest_rows_and_those_of_the_crystal_below_deg": 0, "orientation": "the lower lead's"}}, "resistance": {"by_method": {"r²SCAN": {"specific_resistance_fOhm_m2": 12.8, "conductance_per_fOhm_m2": 0.07483, "perfect_crystal's_ballistic_conductance_per_fOhm_m2": 1.9, "percent_of_channels_reflected": 96.1, "change_in_the_resistance_on_every_other_k_point_percent": -0.2}, "PBEsol": {"specific_resistance_fOhm_m2": 10.2, "conductance_per_fOhm_m2": 0.09364, "perfect_crystal's_ballistic_conductance_per_fOhm_m2": 1.93, "percent_of_channels_reflected": 95.1, "change_in_the_resistance_on_every_other_k_point_percent": -0.8}, "LAK": {"specific_resistance_fOhm_m2": 14.3, "conductance_per_fOhm_m2": 0.06738, "perfect_crystal's_ballistic_conductance_per_fOhm_m2": 1.86, "percent_of_channels_reflected": 96.4, "change_in_the_resistance_on_every_other_k_point_percent": -0.4}, "PBEsol+SOC": {"specific_resistance_fOhm_m2": 9.86, "conductance_per_fOhm_m2": 0.09604, "perfect_crystal's_ballistic_conductance_per_fOhm_m2": 1.81, "percent_of_channels_reflected": 94.7, "change_in_the_resistance_on_every_other_k_point_percent": -0.9}}, "range_across_methods_as_percent_of_their_mean": 37.7, "what_it_adds_to_a_via_of_10_by_10_nm_in_r²SCAN_ohm": 128}, "adhesion": {"the weakest cut": {"rigid_work_of_separation_J_m2": {"r²SCAN": 3.95, "PBEsol": 4.32, "RPBE": 3.17}, "relaxed_work_of_separation_J_m2": {"r²SCAN": 3.69, "PBEsol": 4.15, "RPBE": 2.97}, "where": "The cut leaves the film whole, and tears 12 Ir from the lower lead (whose planes have 12).", "work_functions_of_the_relaxed_faces_in_r²SCAN_eV": {"lower half": 5.53, "upper half": 5.18}}, "lower Ir | Ti3SiN4": {"rigid_work_of_parting_the_whole_film_from_that_lead_J_m2": {"r²SCAN": 5.29, "PBEsol": 5.46, "RPBE": 4.5}}, "Ti3SiN4 | upper Ir": {"rigid_work_of_parting_the_whole_film_from_that_lead_J_m2": {"r²SCAN": 4.51, "PBEsol": 4.67, "RPBE": 3.74}}}, "other_samples": [{"upper_lead's_orientation": "turned by 180° about the normal from the given form's", "r²SCAN_energy_over_the_given_form_J_m2": 0.294, "r²SCAN_specific_resistance_fOhm_m2": 28.9, "r²SCAN_rigid_work_of_separation_J_m2": 3.84, "r²SCAN_relaxed_work_of_separation_J_m2": 2.34, "notes": ["The film is disordered, apart from any layering.", "The cut leaves 17 N + 14 Ti + 2 Si of the film below it and 15 N + 10 Ti + 6 Si above.", "As the halves relaxed, 10 of the film's 64 atoms moved by over 0.5 Å, and the furthest went 0.9 Å."]}, {"r²SCAN_energy_over_the_given_form_J_m2": 0.318, "r²SCAN_specific_resistance_fOhm_m2": 11.8, "spin": "Unlike the given form's, its transmission has moments of up to 0.2 μB.", "r²SCAN_rigid_work_of_separation_J_m2": 3.96, "r²SCAN_relaxed_work_of_separation_J_m2": 2.11, "notes": ["The film is disordered, apart from any layering.", "The cut leaves 25 N + 16 Ti + 8 Si of the film below it and 8 Ti + 7 N above.", "As the halves relaxed, 27 of the film's 64 atoms moved by over 0.5 Å, and the furthest went 1.4 Å."]}], "with_copper_for_comparison": {"Cu(111) | about 10 Å of melt-quenched Ti3SiN4 | Cu(111)": {"specific_resistance_fOhm_m2": {"r²SCAN": 5.24, "PBEsol": 4.77, "LAK": 5.4}, "rigid_work_of_separation_J_m2": {"r²SCAN": 1.95, "PBEsol": 2.13, "RPBE": 1.33}, "notes": ["The cut parts the whole film cleanly from the upper lead."]}}, "bonds_and_charges_in_r²SCAN": {"Ti3SiN4": {"its_atoms": {"Ti": {"atoms": 24, "mean_bader_charge_e": 1.9}, "N": {"atoms": 32, "mean_bader_charge_e": -1.8}, "Si": {"atoms": 8, "mean_bader_charge_e": 2.76}}, "their_neighbours": {"N-N": {"shortest_A": 2.46}, "N-Si": {"shortest_A": 1.68, "within_2.18_A": {"for_each_atom": 0.8, "mean_A": 1.76}}, "N-Ti": {"shortest_A": 1.88, "within_2.59_A": {"for_each_atom": 3.3, "mean_A": 2.08}}, "N-Ir": {"shortest_A": 2.12, "within_2.54_A": {"for_each_atom": 0.1, "mean_A": 2.14}}, "Si-N": {"shortest_A": 1.68, "within_2.18_A": {"for_each_atom": 3.0, "mean_A": 1.76}}, "Si-Si": {"shortest_A": 2.88}, "Si-Ti": {"shortest_A": 2.6, "within_3.07_A": {"for_each_atom": 2.8, "mean_A": 2.87}}, "Si-Ir": {"shortest_A": 2.24, "within_3.02_A": {"for_each_atom": 1.4, "mean_A": 2.47}}, "Ti-N": {"shortest_A": 1.88, "within_2.59_A": {"for_each_atom": 4.4, "mean_A": 2.08}}, "Ti-Si": {"shortest_A": 2.6, "within_3.07_A": {"for_each_atom": 0.9, "mean_A": 2.87}}, "Ti-Ti": {"shortest_A": 2.8, "within_3.48_A": {"for_each_atom": 6.1, "mean_A": 3.14}}, "Ti-Ir": {"shortest_A": 2.35, "within_3.43_A": {"for_each_atom": 1.6, "mean_A": 2.86}}}, "the_leads'_atoms_that_it_touches_beyond_that_range": {"Ir": {"atoms": 24, "mean_bader_charge_e": -0.43}}}, "the leads' deeper relaxed planes": {"lower Ir": {"Ir": {"atoms": 24, "mean_bader_charge_e": 0.0}}, "upper Ir": {"Ir": {"atoms": 24, "mean_bader_charge_e": 0.0}}}, "net_bader_charge_e_per_nm2": {"lower Ir": -7.0, "Ti3SiN4": 13.1, "upper Ir": -6.1}}, "notes": ["At least part of the film has crystallised: in its most ordered slice of 16 heavy atoms, the strongest Bragg peak off the normal has 0.93 of a lattice's amplitude, against 0.69 for random places.", "Of its 32 N atoms, the lower lead bonds to none and the upper to 1.", "As the halves relaxed, none of the film's 64 atoms moved by over 0.5 Å, and the furthest went 0.2 Å.", "r²SCAN found moments of up to 0.3 μB in the rigid upper half, counting the slab's far faces. The other methods' single points lost them, so those moments may be an artefact of r²SCAN."], "structure": {"about": "The relaxed slab. Its first 24 atoms and its next 24 are perfect crystal, which the lower and the upper lead continue.", "cell_A": [[9.4182, 0.0, 0.0], [-4.7091, 8.1564, 0.0], [0.0, 0.0, 43.0]], "atoms_A": [["Ir", -3.139, 5.438, 8.72], ["Ir", 1.57, 0.0, 8.72], ["Ir", 1.57, 2.719, 8.72], ["Ir", 1.57, 5.438, 8.72], ["Ir", 6.279, 0.0, 8.72], ["Ir", 6.279, 2.719, 8.72], ["Ir", -0.785, 4.078, 8.72], ["Ir", -0.785, 6.797, 8.72], ["Ir", 3.924, 1.359, 8.72], ["Ir", 3.924, 4.078, 8.72], ["Ir", 3.924, 6.797, 8.72], ["Ir", -0.785, 1.359, 8.72], ["Ir", -3.924, 6.797, 6.5], ["Ir", 0.785, 1.359, 6.5], ["Ir", 0.785, 4.078, 6.5], ["Ir", 0.785, 6.797, 6.5], ["Ir", 5.494, 1.359, 6.5], ["Ir", 5.494, 4.078, 6.5], ["Ir", -1.57, 5.438, 6.5], ["Ir", 3.139, 0.0, 6.5], ["Ir", 3.139, 2.719, 6.5], ["Ir", 3.139, 5.438, 6.5], ["Ir", 7.849, 0.0, 6.5], ["Ir", -1.57, 2.719, 6.5], ["Ir", 5.484, 2.018, 33.946], ["Ir", 5.484, 4.737, 33.946], ["Ir", -3.934, 7.456, 33.946], ["Ir", 0.775, 2.018, 33.946], ["Ir", 0.775, 4.737, 33.946], ["Ir", 0.775, 7.456, 33.946], ["Ir", 7.839, 0.659, 33.946], ["Ir", -1.579, 3.378, 33.946], ["Ir", -1.579, 6.096, 33.946], ["Ir", 3.13, 0.659, 33.946], ["Ir", 3.13, 3.378, 33.946], ["Ir", 3.13, 6.096, 33.946], ["Ir", 6.269, 0.659, 36.166], ["Ir", 6.269, 3.378, 36.166], ["Ir", -3.149, 6.096, 36.166], ["Ir", 1.56, 0.659, 36.166], ["Ir", 1.56, 3.378, 36.166], ["Ir", 1.56, 6.096, 36.166], ["Ir", 3.915, 7.456, 36.166], ["Ir", -0.795, 2.018, 36.166], ["Ir", -0.795, 4.737, 36.166], ["Ir", -0.795, 7.456, 36.166], ["Ir", 3.915, 2.018, 36.166], ["Ir", 3.915, 4.737, 36.166], ["Ir", -0.771, 1.39, 15.332], ["Ir", -0.794, 4.053, 15.362], ["Ir", -0.722, 6.71, 15.332], ["Ir", 3.976, 1.37, 15.32], ["Ir", 3.91, 4.08, 15.337], ["Ir", 3.884, 6.815, 15.337], ["Ir", 1.537, 0.024, 15.444], ["Ir", 1.616, 2.751, 15.359], ["Ir", 1.598, 5.449, 15.542], ["Ir", 1.58, 8.139, 15.373], ["Ir", 6.258, 2.727, 15.533], ["Ir", 6.242, 5.423, 15.469], ["Ir", 7.841, 2.702, 13.139], ["Ir", -1.572, 5.428, 13.146], ["Ir", -1.565, 8.145, 13.14], ["Ir", 3.147, 2.714, 13.126], ["Ir", 3.138, 5.424, 13.132], ["Ir", 7.848, 0.007, 13.128], ["Ir", 0.805, 1.373, 13.134], ["Ir", 0.782, 4.093, 13.139], ["Ir", 0.808, 6.809, 13.119], ["Ir", 5.501, 1.373, 13.13], ["Ir", 5.507, 4.093, 13.151], ["Ir", -3.923, 6.797, 13.147], ["Ir", -2.352, 4.072, 10.924], ["Ir", -2.356, 6.789, 10.919], ["Ir", 2.357, 1.357, 10.918], ["Ir", 2.352, 4.077, 10.908], ["Ir", 2.364, 6.793, 10.905], ["Ir", 7.061, 1.355, 10.909], ["Ir", -0.002, 2.725, 10.914], ["Ir", 0.004, 5.442, 10.917], ["Ir", 4.711, 0.001, 10.914], ["Ir", 4.712, 2.731, 10.917], ["Ir", 4.706, 5.439, 10.92], ["Ir", 0.002, 0.0, 10.924], ["Ir", 3.132, 6.077, 27.329], ["Ir", 7.862, 0.586, 27.333], ["Ir", -1.61, 3.432, 27.295], ["Ir", -1.57, 6.069, 27.27], ["Ir", 3.153, 0.63, 26.7], ["Ir", 3.182, 3.431, 27.164], ["Ir", 5.478, 4.759, 27.34], ["Ir", -3.923, 7.459, 27.363], ["Ir", 0.768, 2.016, 27.21], ["Ir", 0.784, 4.756, 27.314], ["Ir", 0.789, 7.492, 27.293], ["Ir", 5.498, 2.001, 27.369], ["Ir", 3.907, 4.734, 29.536], ["Ir", 3.92, 7.443, 29.553], ["Ir", -0.799, 2.015, 29.537], ["Ir", -0.785, 4.704, 29.5], ["Ir", -0.811, 7.463, 29.508], ["Ir", 3.905, 2.002, 29.46], ["Ir", 6.256, 3.391, 29.576], ["Ir", -3.14, 6.098, 29.536], ["Ir", 1.57, 0.675, 29.523], ["Ir", 1.574, 3.36, 29.519], ["Ir", 1.538, 6.093, 29.537], ["Ir", 6.271, 0.665, 29.57], ["Ir", 4.687, 3.377, 31.743], ["Ir", 4.704, 6.101, 31.756], ["Ir", -0.014, 0.657, 31.736], ["Ir", -0.002, 3.369, 31.746], ["Ir", -0.015, 6.099, 31.746], ["Ir", 4.682, 0.658, 31.741], ["Ir", 7.044, 2.03, 31.765], ["Ir", -2.352, 4.744, 31.755], ["Ir", -2.364, 7.455, 31.748], ["Ir", 2.342, 2.017, 31.755], ["Ir", 2.34, 4.732, 31.752], ["Ir", 2.335, 7.445, 31.748], ["Ti", 0.724, 3.311, 20.026], ["N", -0.611, 4.813, 20.449], ["Si", -2.201, 6.993, 25.258], ["Ti", 2.447, 7.13, 22.763], ["Ti", 7.753, 2.218, 17.645], ["Ti", -0.501, 7.665, 22.644], ["N", -2.696, 4.982, 22.159], ["N", 5.041, 3.485, 23.916], ["Ti", 3.838, 5.936, 20.384], ["N", 2.776, 7.648, 20.671], ["Ti", -2.076, 8.027, 19.965], ["N", 3.615, 2.404, 21.501], ["N", 6.841, 2.083, 21.683], ["Ti", 4.096, 7.256, 25.154], ["N", 1.602, 1.493, 19.697], ["N", 0.323, 2.092, 21.71], ["Ti", 5.325, 4.273, 17.729], ["N", 6.672, 2.54, 25.687], ["Si", 2.143, 2.357, 25.408], ["Ti", -0.104, 0.503, 20.174], ["Ti", -3.582, 6.625, 22.481], ["Si", 4.606, 1.512, 17.589], ["N", 3.8, 2.933, 18.295], ["Si", 3.623, 3.237, 20.0], ["Ti", 1.405, 1.602, 17.703], ["N", -3.661, 6.455, 24.457], ["N", 0.855, 6.069, 22.116], ["N", 2.301, 4.344, 20.028], ["N", 8.41, 0.549, 23.717], ["Ti", 3.316, 4.453, 23.832], ["Ti", 6.649, 4.339, 24.74], ["N", 3.908, 5.654, 22.356], ["Ti", -0.764, 4.881, 22.581], ["N", 2.557, 6.111, 24.528], ["Si", -1.13, 1.96, 22.657], ["N", 5.509, 0.144, 23.858], ["N", 8.884, 0.559, 18.285], ["N", -1.037, 6.255, 24.053], ["Ti", 5.05, 1.746, 24.932], ["Ti", -0.683, 4.97, 17.738], ["Ti", 2.272, 4.471, 17.786], ["N", 3.752, 5.808, 18.244], ["N", 0.917, 6.128, 18.619], ["Ti", 6.146, 0.778, 20.359], ["N", 5.074, 4.193, 20.159], ["Ti", -2.565, 5.128, 20.025], ["N", -2.469, 6.401, 18.482], ["N", 6.128, 1.063, 18.426], ["N", -0.15, 7.814, 20.616], ["Si", 2.083, 1.839, 22.291], ["Ti", 0.746, 6.618, 25.112], ["Si", 0.494, 6.183, 20.346], ["Ti", -0.912, 2.004, 25.252], ["N", 2.163, 2.793, 23.754], ["Ti", 5.021, 7.069, 17.58], ["N", 0.385, 3.305, 18.15], ["Si", -1.801, 7.377, 17.177], ["N", 7.146, 3.858, 18.46], ["Ti", 2.206, 7.327, 17.73], ["N", -3.901, 6.997, 20.467], ["N", -1.12, 3.339, 23.756], ["N", 2.322, 0.134, 22.355], ["Ti", 5.462, 3.396, 21.993], ["N", 3.405, 0.439, 18.223]]}, "run_times": ["r²SCAN relaxation of a bulk crystal, in our DFT code (1 atoms): 6 s on 8 vCPUs (AMD EPYC).", "r²SCAN relaxation of the bulk crystals on their common plane lattice, in our DFT code (1 atoms): 9 s on 8 vCPUs (AMD EPYC).", "melting and quenching of the film with the learned potentials PET-MAD-XS and PET-MAD (184 atoms): 1,310 s on 16 vCPUs (AMD EPYC).", "r²SCAN relaxation of the stack, in our DFT code, 3 runs (184 atoms): 1,794 to 3,126 s each on 32 vCPUs (Intel Xeon).", "r²SCAN single point, in our DFT code, 24 runs (48 to 184 atoms): 44 to 387 s each on one H100.", "search for the weakest rigid cut with the learned potentials PET-MAD-XS and PET-MAD, 3 runs (184 atoms): 125 to 194 s each on 16 vCPUs (AMD EPYC, Intel Xeon).", "r²SCAN single point, in our DFT code, in which at least one calculation stopped for want of memory, 13 runs: 505 to 3,194 s each on 16 vCPUs (AMD EPYC, Intel Xeon).", "r²SCAN single point, in our DFT code, 4 runs (48 atoms): 1,789 to 3,123 s each on 16 vCPUs (Intel Xeon).", "r²SCAN single point, in our DFT code, 4 runs (91 to 124 atoms): 1,342 to 13,812 s each on 32 vCPUs (AMD EPYC, Intel Xeon).", "r²SCAN relaxation of one of the parted halves, in our DFT code, 4 runs (48 to 93 atoms): 182 to 636 s each on 16 vCPUs (AMD EPYC).", "PBEsol relaxation of a bulk crystal, in our DFT code (1 atoms): 5 s on 8 vCPUs (AMD EPYC).", "PBEsol single point, in our DFT code, 3 runs (48 to 60 atoms): 663 to 1,145 s each on 16 vCPUs (AMD EPYC, AMD EPYC 9755).", "RPBE relaxation of a bulk crystal, in our DFT code (1 atoms): 5 s on 8 vCPUs (AMD EPYC).", "RPBE single point, in our DFT code, 3 runs (48 to 60 atoms): 588 to 2,282 s each on 16 vCPUs (AMD EPYC, Intel Xeon).", "r²SCAN relaxation of one of the parted halves, in our DFT code (136 atoms): 791 s on 32 vCPUs (Intel Xeon).", "PBEsol single point, in our DFT code, 5 runs (60 to 184 atoms): 31 to 93 s each on one H100.", "RPBE single point, in our DFT code, 6 runs (60 to 184 atoms): 30 to 83 s each on one H100.", "PBEsol single point, in our DFT code (136 atoms): 808 s on 32 vCPUs (Intel Xeon).", "PBEsol single point, in our DFT code, in which at least one calculation stopped for want of memory: 348 s on 16 vCPUs (Intel Xeon).", "RPBE single point, in our DFT code, in which at least one calculation stopped for want of memory: 196 s on 16 vCPUs (AMD EPYC).", "r²SCAN transmission in our DFT code, 4 runs (304 atoms): 208 to 671 s each on one H100.", "PBEsol transmission in our DFT code (304 atoms): 178 s on one H100.", "LAK transmission in our DFT code (304 atoms): 214 s on one H100.", "transmission in our DFT code, with no result as it ran out of memory: 230 s on one H100.", "PBEsol+SOC transmission in our DFT code, in which at least one calculation stopped for want of memory: 7 s on 32 vCPUs (Intel Xeon).", "PBEsol+SOC transmission in our DFT code (304 atoms): 1,556 s on one H100.", "r²SCAN relaxation of one of the parted halves, in our DFT code, 2 runs (91 to 109 atoms): 39 to 43 s each on one H100."]}